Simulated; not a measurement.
{"formula": "CuC2N3", "space_group": "Cmcm", "property": "dielectric response", "method": {"name": "r²SCAN perturbation theory for the field, and r²SCAN+rVV10 finite displacements for the vibrations, at 0 K", "program": "dft", "known_error": "In our tests against measurements, in r²SCAN, electronic permittivities under 5, in transition metals' compounds, were typically 10% off (4 crystals), and static ones under 20 were 4% off (85, mostly measured at room temperature)."}, "notes": ["Our six compounds of Cu had electronic permittivities 15 to 38% too high.", "The indices and the reflectance, at normal incidence, hold well below the gap and above the vibrations, and the polarisability is by Clausius and Mossotti's relation. A single permittivity is a mean over directions, and the single index and the reflectance follow from the mean electronic permittivity. The principal indices are listed lowest first, and the birefringence is their spread.", "Tensors have x along a and y in the plane of a and b, and a Born tensor is that of the atom at its site's listed position, with a row for each direction of the field. An element's sites are numbered in the structure's order.", "The listed frequencies are harmonic, at Γ and transverse, with each degenerate set given once. Stability away from Γ wasn't calculated.", "The remaining notes are on the crystal's structure and ground state.", "The gap in r²SCAN+rVV10 is typically 20 to 30% too narrow, by our tests."], "caution": "Some of these results are doubtful; see the notes after them.", "values": {"static_permittivity": 5.6, "electronic_permittivity": 4.4, "ionic_permittivity": 1.2, "refractive_index": 2.1, "principal_refractive_indices": [1.728, 1.788, 2.647], "birefringence": 0.918, "reflectance_below_the_gap": 0.125, "electronic_polarisability_Å3_per_formula_unit": 9.65, "static_permittivity_tensor": [[4.22, 0, 0], [0, 4.14, 0], [0, 0, 8.44]], "electronic_permittivity_tensor": [[2.99, 0, 0], [0, 3.2, 0], [0, 0, 7.0]], "born_charges_e": [{"site": "Cu", "mean": 0.72, "tensor": [[0.84, 0, 0], [0, 0.77, -0.48], [0, -0.5, 0.56]]}, {"site": "C", "mean": 1.55, "tensor": [[0.36, 0, 0], [0, 0.63, 0.51], [0, 1.38, 3.67]]}, {"site": "N1", "mean": -1.87, "tensor": [[-0.34, 0, 0], [0, -0.74, 0], [0, 0, -4.53]]}, {"site": "N2", "mean": -0.98, "tensor": [[-0.61, 0, 0], [0, -0.64, 0.1], [0, -0.13, -1.69]]}], "infrared_active_frequencies_cm-1": [43, 52, 97, 189, 197, 245, 363, 458, 479, 491, 640, 1017, 1467, 2320, 2349], "permittivity_that_each_adds": [0.11, 0.2, 0.13, 0.14, 0.13, 0.13, 0.02, 0.07, 0.01, 0.0, 0.03, 0.01, 0.07, 0.15, 0.0], "other_optical_frequencies_cm-1": [15, 21, 93, 117, 117, 127, 183, 254, 361, 458, 479, 498, 498, 632, 1018, 1489, 2351, 2397], "highest_polar_longitudinal_frequency_cm-1": 2394}, "measured": ["Measured: highest zone-centre phonon 2294 cm⁻¹ (powder, Raman and infrared spectroscopy)."], "structure": {"cell": {"a": 3.37, "b": 5.791, "c": 15.611}, "sites": [["Cu", "4a", 0, 0, 0], ["C", "8f", 0, 0.1842, 0.1767], ["N", "4c", 0, 0.2846, 0.25], ["N", "8f", 0, 0.1196, 0.1059]], "relaxed_in": "r²SCAN+rVV10", "starting_structure": "a calculated one from the Materials Cloud three-dimensional crystals database, as copied in the data set Massive Atomic Diversity"}, "ground_state": {"method": "r²SCAN+rVV10", "program": "dft", "energy_above_hull_meV_per_atom": 346, "magnetic_order": "none"}, "notes_on_the_results": {"notes": ["Of the 1.20 that the ions add to the mean permittivity, 0.20 comes from the vibration at 52 cm⁻¹ (kinetic energy 60% N, 27% Cu and 13% C), 0.15 from that at 2320 cm⁻¹ (63% C and 37% N) and 0.14 from that at 189 cm⁻¹ (69% N and 24% Cu). The lowest vibration that adds 0.1 or more is at 43 cm⁻¹ (78% Cu and 18% N), and adds 0.11. The polar vibrations' mean frequency, weighted by what each adds and taken over inverse squares, is 88 cm⁻¹.", "The lowest optical vibration's kinetic energy is 65% N and 35% C, and the highest one's 63% C and 37% N.", "The lowest frequency is too near zero to tell whether the crystal would distort, since for such a vibration a real one under 20 cm⁻¹ can't be told from an imaginary one.", "The structure's symmetry forbids piezoelectricity."]}, "run_times": {"this_property": ["r²SCAN+rVV10 finite-difference Γ-point phonons with their ground state (12 atoms, 128 k-points): 7.2 min on 16 vCPUs (AMD EPYC).", "r²SCAN DFPT permittivity and Born charges with their ground state (12 atoms, 128 k-points, 128-point k-mesh for the field's response in a reduced basis): 2.1 min on 16 vCPUs (Intel Xeon).", "Together these used 2.5 vCPU-hours."]}}